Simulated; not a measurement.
{"formula": "CaAlAsO", "space_group": "P6_3mc", "property": "spin–orbit splittings at the band edges", "method": {"name": "r²SCAN with spin–orbit coupling", "program": "dft", "known_error": "In our tests on 11 semiconductors with no atom heavier than tellurium, r²SCAN's split-off energies were typically 5% under the measured ones (in Carrier and Wei, arXiv:cond-mat/0403409), while its gaps are usually too narrow, and its spin splittings have had only one test against measurement (Sakano et al., arXiv:1205.3005)."}, "notes": ["The bands, and so the gap, were made self-consistent with spin–orbit coupling, with no atom moved.", "The remaining notes are on the crystal's structure and ground state.", "The gap in r²SCAN is typically 20 to 30% too narrow, by our tests."], "structure": {"cell": {"a": 3.898, "c": 11.277}, "sites": [["Ca", "2b", "1/3", "2/3", 0], ["Al", "2a", 0, 0, 0.2195], ["As", "2b", "1/3", "2/3", 0.3025], ["O", "2a", 0, 0, 0.0642]], "relaxed_in": "r²SCAN", "starting_structure": "a calculated one from the Alexandria database"}, "values": {"r²SCAN_gap_without_the_coupling_eV": 2.54, "r²SCAN_gap_with_the_coupling_eV": 2.44, "valence_top_at": "Γ", "conduction_bottom_at": "M", "valence_spin_splitting_meV": 0, "valence_spin_splitting_coefficient_α_eV_Å": "under 0.05", "conduction_spin_splitting_meV": 0, "conduction_spin_splitting_coefficient_α_eV_Å": "under 0.05"}, "ground_state": {"method": "r²SCAN", "program": "dft", "energy_above_hull_meV_per_atom": 44, "magnetic_order": "none"}, "notes_on_the_results": {"notes": ["Without the coupling, neither edge is a threefold level that lies clear of the other bands, so no split-off energy is given.", "Spins at the valence edge: the band's two branches lie within 1 meV of each other. Near Γ they have no splitting that is linear in k, or one with a coefficient under 0.05 eV Å.", "Spins at the conduction edge: the band's two branches lie within 1 meV of each other. Near M they have no splitting that is linear in k, or one with a coefficient under 0.05 eV Å. The fit gives about 0.014, which is too small to be resolved here."]}, "run_times": {"this_property": ["r²SCAN+SOC single point with band energies (8 atoms, 72 k-points, with a search for the band edges over many further k-points): 15 s on 16 vCPUs (AMD EPYC)."]}}